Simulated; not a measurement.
{"property": "segregation of a dopant, solute or vacancy to a planar fault", "host": "Os", "host_structure": "hcp", "fault": "I2 stacking fault on (0 0 0 1)", "guest": "S on a site of Os", "series": ["Guests on sites of Os at the I2 stacking fault on (0 0 0 1) in hcp Os"], "definition": "A segregation energy is that of the cell with the guest at a site, less that with it at the reference, 11.9 Å from the fault's middle. A negative one means that the fault binds the guest.", "method": "r²SCAN, with plane waves and PAW, in a fixed periodic cell of 144 sites, in which the faults lie 26 Å apart and the guest 9.5 Å from its images. The learned potential PET-MAD, which knows no charge, relaxed 15 starts, with the guest or its neighbours pushed off each site. r²SCAN relaxed every atom, from each ideal site and from a form off it, keeping each start's symmetry. The plane waves faded out smoothly about a cutoff of 540 eV, with Gaussian smearing of 0.2 eV, and energies are taken to zero width. It was relaxed on 4×4×1 k-points, and its energy is on 7×7×2. The DFT code's search for lower electronic states ran on each final structure, on the coarser mesh, and included magnetic ones. PBEsol and RPBE repeated the main sites as single points on r²SCAN's structures, at 330 and 330 eV. The structures were scaled by 0.997 for PBEsol and 1.010 for RPBE, which brings the pure host to that functional's own volume. There is no spin–orbit coupling, and no vibration or temperature. Neighbours are listed out to 3.26 Å, or to 1.22 times the nearest one's distance if that is more. As the guest left the centre of a far site, it was also pushed that way at each site where it had stayed at the centre, and the opposite way to its move at every site, and relaxed again.", "known_errors": "No segregation energy has been checked directly. The changes that they imply in an intrinsic fault's energy missed their check against four measured alloys of Cu and Ag, with 5 to 10% of solute: all fell, as measured, but the median error was 75% (8 mJ/m²), and the three of Cu fell too far. Wider or longer cells, or denser k-meshes, moved the energies of ten substitutional solutes in nonmagnetic elemental metals by 0.005 eV (5%) on average, and at most by 0.02. Larger cells weren't tried in compounds. A search with three times the starts and no symmetry changed one of 13 cases drawn at random, none of them an interstitial, by over 0.01 eV. That was Ni in TiN, by 0.06, which can leave its site in several directions. A metal's expansion is an estimate, corrected by the finer mesh's stress and a guessed stiffness, and can differ by 0.05 Å from its relaxed structure's.", "doubts": ["Some of these results are doubtful; see the notes after them."], "segregation_energy_on_the_site_nearest_the_fault's_middle_eV": {"r2SCAN": -0.615, "PBEsol": -0.503, "RPBE": -0.533}, "agreement": "The methods agree on the sign. They span 0.112, or 20% of their mean size.", "sites": [{"height_ang": -1.13, "segregation_energy_eV": {"r2SCAN": -0.615, "PBEsol": -0.503, "RPBE": -0.533}, "r2SCAN": {"without_the_guest": {"stacking": "cubic", "neighbours_ang": "3 Os at 2.678, 6 Os at 2.738, 3 Os at 2.753", "bader_charge_e": -0.02}, "neighbours_ang": "3 Os at 2.335, 4 Os at 2.882, 2 Os at 2.887, 3 Os at 3.224", "move_off_the_site_ang": 0.48, "bader_charge_e": -0.43, "segregation_on_the_coarser_mesh_eV": -0.65}}, {"height_ang": -3.29, "segregation_energy_eV": {"r2SCAN": -0.211, "PBEsol": -0.17, "RPBE": -0.167}, "r2SCAN": {"without_the_guest": {"stacking": "hexagonal", "neighbours_ang": "3 Os at 2.661, 3 Os at 2.678, 6 Os at 2.738", "bader_charge_e": 0.02}, "neighbours_ang": "2 Os at 2.346, 2 Os at 2.413, 1 Os at 2.813, 2 Os at 2.856, 2 Os at 2.932, 2 Os at 3.178, 1 Os at 3.258", "move_off_the_site_ang": 0.6, "bader_charge_e": -0.44, "segregation_on_the_coarser_mesh_eV": -0.215}}, {"height_ang": -5.43, "segregation_energy_eV": {"r2SCAN": -0.027}, "r2SCAN": {"without_the_guest": {"stacking": "hexagonal", "neighbours_ang": "3 Os at 2.661, 3 Os at 2.684, 6 Os at 2.738", "bader_charge_e": 0.0}, "neighbours_ang": "3 Os at 2.296, 2 Os at 2.835, 4 Os at 2.842, 2 Os at 3.177, 1 Os at 3.183", "move_off_the_site_ang": 0.55, "bader_charge_e": -0.4, "segregation_on_the_coarser_mesh_eV": -0.03}}, {"height_ang": -9.76, "segregation_energy_eV": {"r2SCAN": 0.017}, "r2SCAN": {"without_the_guest": {"stacking": "hexagonal", "neighbours_ang": "6 Os at 2.675, 6 Os at 2.738", "bader_charge_e": 0.0}, "neighbours_ang": "3 Os at 2.316, 2 Os at 2.829, 2 Os at 2.834, 2 Os at 2.840, 3 Os at 3.164", "move_off_the_site_ang": 0.54, "bader_charge_e": -0.41, "segregation_on_the_coarser_mesh_eV": 0.035}}, {"height_ang": -11.91, "role": "the reference", "stands_at_eV": 0.0, "r2SCAN": {"without_the_guest": {"stacking": "hexagonal", "neighbours_ang": "3 Os at 2.673, 3 Os at 2.678, 6 Os at 2.738", "bader_charge_e": 0.0}, "neighbours_ang": "2 Os at 2.307, 1 Os at 2.313, 2 Os at 2.828, 2 Os at 2.838, 2 Os at 2.847, 2 Os at 3.164, 1 Os at 3.174", "move_off_the_site_ang": 0.55, "bader_charge_e": -0.41}}], "change_in_the_fault's_energy_for_each_percent_of_those_sites_mJ_per_m2": {"about": "It's an estimate for dilute guests spread at random, with no segregation. One part sums the energies on the 6 atomic planes of Os nearest the fault, and is uncertain by about 2.5, from the reference alone. The other is from the fault's own stress, as each per cent changes the lattice by +0.059%, taken as alike along all axes.", "r2SCAN": -39.1, "its_parts": {"from_the_sites": -42.1, "from_the_lattice": 3.0}}, "relaxation_volume_at_the_reference_from_the_cell's_pressure_r2SCAN_ang3": 2.5, "clean_fault_r2SCAN": {"energy_mJ_per_m2": 810, "expansion_along_the_normal_ang": 0.08, "volume_for_each_site_ang3": 14.06}, "perfect_crystal_r2SCAN": {"space_group": "P6_3/mmc (194)", "unstrained_cell_to_which_the_indices_refer": {"a_ang": 2.738, "b_ang": 2.738, "c_ang": 4.318, "alpha": 90.0, "beta": 90.0, "gamma": 120.0}, "bulk_modulus_at_fixed_shape_and_sites_GPa": 427}, "structures_r2SCAN": {"about": "The atoms are those nearest the guest, in Å from it, with z along the fault's normal.", "cell_ang": [[8.214, -4.743, 0.0], [0.0, 9.485, 0.0], [-1.369, -0.79, 25.987]], "at_a_height_of_-1.13_ang": ["S 0.000 0.000 0.000", "Os -1.395 -0.806 -1.686", "Os 0.002 1.618 -1.685", "Os 1.402 -0.808 -1.685", "Os 1.415 2.460 0.499", "Os 2.838 -0.005 0.499", "Os 1.423 -2.456 0.500", "Os -1.415 2.461 0.500", "Os -1.427 -2.459 0.498", "Os -2.843 -0.006 0.498", "Os 0.006 -1.639 2.776", "Os -1.417 0.825 2.776", "Os 1.426 0.823 2.773", "Os 0.002 -3.156 -1.673", "Os -2.732 1.580 -1.673", "Os 2.738 1.581 -1.674", "Os 0.002 0.001 -3.835", "Os -2.685 -1.550 2.706", "Os 2.695 -1.553 2.705", "Os 0.002 3.111 2.705", "Os -1.364 3.953 -1.699", "Os 2.741 -3.157 -1.699", "Os 4.110 -0.791 -1.699", "Os 1.369 3.955 -1.699", "Os -1.364 -2.371 -3.836", "Os -2.735 0.005 -3.836", "Os 1.374 2.370 -3.835", "Os 2.740 0.005 -3.835", "Os 1.368 -2.371 -3.837", "Os -1.370 2.370 -3.837"], "at_the_reference": ["S 0.000 0.000 0.000", "Os 0.008 -1.629 1.633", "Os -1.407 0.822 1.633", "Os 1.422 0.821 1.630", "Os -1.384 -2.401 -0.562", "Os -2.771 0.002 -0.562", "Os 1.404 -2.401 -0.563", "Os -1.378 2.416 -0.563", "Os 1.398 2.416 -0.563", "Os 2.791 0.002 -0.563", "Os 0.010 -1.570 -2.747", "Os -1.355 0.794 -2.747", "Os 1.377 0.795 -2.747", "Os -2.733 -1.578 1.597", "Os 2.749 -1.577 1.596", "Os 0.009 3.170 1.596", "Os 0.008 0.005 3.772", "Os -2.709 -1.564 -2.704", "Os 2.730 -1.564 -2.704", "Os 0.010 3.146 -2.704", "Os -1.354 -3.951 1.618", "Os -4.098 0.803 1.618", "Os 1.371 -3.950 1.617", "Os -2.735 3.162 1.617", "Os -1.370 -2.367 3.782", "Os -2.735 -0.004 3.782", "Os 1.388 -2.366 3.782", "Os -1.355 2.385 3.782", "Os 1.373 2.384 3.780", "Os 2.751 -0.003 3.780"]}, "notes_on_the_results": {"doubts": ["The guest lies 0.55 Å off its site at the reference, and not every direction was tried at each site. "]}, "run_times": ["r²SCAN relaxation of the perfect crystal, in the DFT code (2 atoms): 24 s on 8 vCPUs (AMD EPYC).", "r²SCAN relaxation of a fault, with single points of it and of the perfect crystal, in the DFT code (12 atoms): 602 s on 16 vCPUs (AMD EPYC 9755).", "a search of a guest's sites and forms on the learned potential PET-MAD (144 atoms): 121 s on 16 vCPUs (AMD EPYC).", "r²SCAN runs of the wide cell without a guest, in the DFT code, 2 runs (144 atoms): 236 to 1,464 s each on 16 vCPUs (AMD EPYC 9755, Intel Xeon).", "r²SCAN relaxation and single point of a guest at one site, in the DFT code, 13 runs (144 atoms): 3,524 to 11,215 s each on 16 vCPUs (AMD EPYC, AMD EPYC 9755, Intel Xeon, Intel Xeon 6975P-C, Intel Xeon Platinum 8124M, Intel Xeon Platinum 8488C).", "r²SCAN relaxation and single point of a guest at one site, in the DFT code (144 atoms): 1,685 s on 32 vCPUs (AMD EPYC).", "r²SCAN relaxation and single point of a guest at one site, in the DFT code (144 atoms): 87 s on one H100.", "PBEsol search for the perfect crystal's volume, in the DFT code (2 atoms): 12 s on 8 vCPUs (AMD EPYC).", "PBEsol single points on r²SCAN's structures, in the DFT code, 3 runs (144 atoms): 701 to 1,104 s each on 16 vCPUs (AMD EPYC, AMD EPYC 9755).", "RPBE search for the perfect crystal's volume, in the DFT code (2 atoms): 15 s on 8 vCPUs (AMD EPYC).", "RPBE single points on r²SCAN's structures, in the DFT code, 3 runs (144 atoms): 706 to 1,395 s each on 16 vCPUs (AMD EPYC, AMD EPYC 9755)."]}